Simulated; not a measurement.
{"formula": "RhRu2O6", "space_group": "P321", "property": "relaxed structure and formation energy", "method": {"name": "r²SCAN", "program": "dft", "known_error": "On oxides and halides in our tests, it missed measured formation enthalpies by 0.07 eV per atom and volumes by 1% on average. Its competing phases and elements may have used any of our builds. Put on one zero, their energies agreed within 0.13 meV per atom in nine of ten, but about one magnetic run in fifty ended in another state."}, "notes": ["A learned potential took the relaxation's first steps, and DFT finished it. No distortion of lower symmetry was looked for, except any that an order of spins or orbitals brings, so the crystal may be unstable against one.", "The hull is built from a list of measured and predicted phases of these elements, in the same method. Most of those were relaxed by a learned potential and then loosely by DFT, which in a few left the potential's cell as it was.", "In our tests the cohesive energies of 22 transition metals missed by 0.4 eV per atom on average, and a compound carries its elements' errors in proportion.", "The states at the Fermi level are averaged over about 0.1 eV.", "A label such as Rh1 counts that element's sites, in the structure's order.", "The formation energy is relative to fcc Rh, hcp Ru and O₂ molecules.", "Our list of phases has no other structure of this formula, so none was compared.", "Without a U, r²SCAN can turn an insulating oxide or halide with moments into a metal.", "The calculation leaves out spin–orbit coupling, which is strong on Ru, and can change or remove the moments, and with them the order and any gap.", "r²SCAN can give a metal moments that are too large, or that the real one lacks, and can choose the wrong order."], "structure": {"cell": {"a": 8.611, "c": 4.333}, "sites": [["Rh", "1a", 0, 0, 0], ["Rh", "2d", "1/3", "2/3", 0.494], ["Ru", "3e", 0.3501, 0, 0], ["Ru", "3f", 0.6845, 0, 0.5], ["O", "6g", 0.1058, 0.226, 0.237], ["O", "6g", 0.1085, 0.5691, 0.2479], ["O", "6g", 0.2128, 0.4377, 0.7346]], "relaxed_in": "r²SCAN", "before_relaxation": {"source": "a calculated one from the Alexandria database", "space_group": "P321", "cell": {"a": 8.731, "c": 4.344}, "sites": [["Rh", "1a", 0, 0, 0], ["Rh", "2d", "1/3", "2/3", 0.4968], ["Ru", "3e", 0.3489, 0, 0], ["Ru", "3f", 0.683, 0, 0.5], ["O", "6g", 0.1063, 0.226, 0.2401], ["O", "6g", 0.1084, 0.5695, 0.2485], ["O", "6g", 0.2116, 0.4394, 0.7402]]}}, "values": {"formation_energy_eV_per_atom": -1.073, "energy_above_hull_meV_per_atom": 61, "cohesive_energy_eV_per_atom": 4.97, "band_gap_eV": 0.0, "states_at_fermi_level_per_eV_per_atom": 0.3, "unenhanced_sommerfeld_coefficient_mJ_per_K2_per_mol_of_atoms": 0.7, "density_g_per_cm3": 7.18, "volume_Å3_per_atom": 10.3, "magnetic_order": "ferrimagnetic", "kind_of_order_is_decided_in_this_method": true, "net_moment_μB_per_formula_unit": 0.89, "dimensions_of_bonding": 3, "is_polar": false, "nearest_neighbours_Å": {"Ru–O": 1.94, "Rh–O": 1.97}, "neighbours": {"Rh1 and Rh2": "6 O at 1.97 to 2.00 Å [RhO₆ octahedron, angles 82 to 95°]", "Ru1 and Ru2": "6 O at 1.94 to 2.00 Å [RuO₆ octahedron, angles 81 to 97°]", "O1, O2 and O3": "2 Ru at 1.94 to 2.00 Å and 1 Rh at 1.97 to 2.00 Å"}, "shortest_distances_of_other_pairs_Å": {"Rh–Ru": 2.95, "Ru–Ru": 3.6}, "lowest_mixture_of_other_formulas": [{"formula": "RhRuO4", "space_group": "Cmmm", "share_of_atoms": 0.667, "formation_energy_eV_per_atom": -1.105, "structure_is_from": "OQMD"}, {"formula": "RuO2", "space_group": "P4_2/mnm", "share_of_atoms": 0.333, "formation_energy_eV_per_atom": -1.193, "structure_is_from": "the Materials Project"}], "energy_above_that_mixture_meV_per_atom": 61}, "notes_on_the_results": {"notes": ["Through its 6 O, each Rh shares edges with 3 Ru, and corners with 6 Ru. Through its 6 O, Ru1 shares an edge with 1 Rh, and corners with 4 Rh and 6 Ru (Ru–O–Ru 132 to 133°). Through its 6 O, Ru2 shares edges with 2 Rh, and corners with 2 Rh and 6 Ru (Ru–O–Ru 132 to 133°)."]}, "run_times": {"relaxation_and_ground_state": ["The learned potential PET-MAD, first guess at the structure, which DFT may not use (27 atoms): 17 s on 4 vCPUs (AMD EPYC).", "r²SCAN single point, 2 runs (27 atoms): 32 s (128 k-points, light settings) and 60 s (36 k-points, spin-polarised) on 4 vCPUs (Intel Xeon).", "r²SCAN single point, 67 runs (spin-polarised): from 8 s to 1.8 min (both of those: 27 atoms, 128 k-points, light settings) on 16 vCPUs, summing to 55 min.", "r²SCAN relaxation, 3 runs (spin-polarised): from 59 s (27 atoms, 180 k-points, 5 steps) to 3.3 min (54 atoms, 5×5×5 k-mesh, 5 steps) on 16 vCPUs (Intel Xeon), summing to 6.2 min.", "r²SCAN single point with band energies, 3 runs (27 atoms, 360 k-points, spin-polarised): from 68 s (bands at 138 k-points) to 95 s (bands at 62 k-points) on 16 vCPUs, summing to 3.9 min.", "Together these used 18 vCPU-hours."]}}